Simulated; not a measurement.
{"formula": "ZnS", "space_group": "F-43m", "property": "the elastic constants, and the bulk, shear and Young's moduli", "method": {"name": "small strains, starting from the crystal as relaxed in vdW-DF2", "program": "VASP 6.6.1", "run_in": "vdW-DF2", "as_run": ["VASP strained the relaxed crystal, in vdW-DF2."], "in_general": "The cell is strained slightly along each independent direction, its atoms are relaxed, and the elastic constants are read from the stresses, in the ground state's own method and magnetic order. The moduli are Hill's means for a dense polycrystal at 0 K. They say how a perfect crystal gives at first, and nothing of when it yields or breaks. Our DFT code, VASP or ABINIT gives the forces and stresses, and our own scripts fit the constants to them. Outside our DFT code they also relax the atoms, and they correct VASP's stress for its cutoff."}, "notes": ["VASP strained the relaxed crystal, in vdW-DF2."], "structure": {"cell": {"a": 5.575}, "sites": [["Zn", "4a", 0, 0, 0], ["S", "4c", 0.25, 0.25, 0.25]], "relaxed_in": "vdW-DF2", "starting_structure": "a measured one from the Crystallography Open Database"}, "values": {"bulk_modulus_in_GPa": 59, "shear_modulus_in_GPa": 30, "Young's_modulus_in_GPa": 77}, "notes_on_the_results": {"notes": ["Elastic constants in GPa (atoms relaxed under strains of about 1%): C₁₁ = 83.8, C₁₂ = 46.3, C₄₄ = 41.4.", "A polycrystal, by Hill's mean: bulk modulus 58.8 GPa, shear modulus 30.1 GPa, Young's modulus 77.2 GPa, Poisson's ratio 0.28."]}, "run_times": {"this_calculation": ["The learned potential PET-OMat, finite-difference Hessian to precondition DFT's relaxation, 2 runs (2 atoms): 11 s each on 4 vCPUs (AMD EPYC).", "VASP, vdW-DF2 relaxation in a fixed cell for the elastic constants, 2 runs (2 atoms, 432 k-points, 3 steps): 33 to 39 s each on 16 vCPUs (AMD EPYC).", "Together these used 21 vCPU-minutes."]}}